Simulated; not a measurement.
{"formula": "DyWO4Cl", "space_group": "C2/m", "property": "lattice thermal conductivity", "of": {"temperature_K": 600}, "method": {"name": "the phonons' Boltzmann equation with three-phonon, four-phonon and isotope scattering, and wave-like tunnelling between branches, on forces from r²SCAN", "program": "Our DFT code, phono3py 4.13 and FourPhonon 1.3, with our own scripts for the force constants", "known_error": "In our tests near 300 K, some in PBEsol, crystals that were too anharmonic for this method or had imaginary modes came out at 0.3 to 4 times the measured value."}, "notes": ["The crystal is taken as perfectly ordered, and any mixing of its elements on one kind of site, as in a solid solution, would usually lower the conductivity, and greatly if their masses differ widely.", "Wavevectors q are in the reciprocal axes of the conventional cell.", "Our tests of these vibrations against measurement had no crystal with a partly filled 4f shell in the core.", "The values leave out spin–orbit coupling.", "The remaining notes are on the crystal's structure and ground state.", "Dy is calculated as trivalent, with its 4f electrons held in the core, so their moment and levels are left out. Its PAW file is pslibrary's, regenerated with an added f projector that was set by agreement with VASP.", "The gap in r²SCAN is usually too narrow, but the 4f levels that are left out, above all Pr's and Tb's, can really lie inside a wide gap, and make the real one narrower still.", "The ground state's values with spin–orbit coupling are our DFT code's without it, plus the changes that VASP finds in r²SCAN, since our DFT code can't add it with our PAW files that hold 4f electrons in the core."], "caution": "Some of these results are doubtful; see the notes after them.", "structure": {"cell": {"a": 10.259, "b": 7.243, "c": 6.844, "beta": 107.53}, "sites": [["Dy", "4i", 0.2231, 0, 0.1132], ["W", "4i", 0.3631, 0, 0.733], ["O", "4i", 0.2968, 0, 0.4648], ["O", "4i", 0.4564, 0, 0.1948], ["O", "8j", 0.2005, 0.3095, 0.1552], ["Cl", "4i", 0.0095, 0, 0.7644]], "relaxed_in": "r²SCAN", "starting_structure": "a calculated one from the Materials Project"}, "values": {"conductivity_W_per_m_K": null}, "ground_state": {"method": "r²SCAN", "program": "our DFT code", "energy_above_hull_meV_per_atom": 0, "magnetic_order_without_4f_moments": "none"}, "notes_on_the_results": {"notes": ["The conductivity isn't settled, since at 600 K the calculated widths of its phonons are on average 10.3% of their frequencies, and we trust this perturbation theory only up to 8%. Without four-phonon scattering, whose calculated rates are unsure once they are so high, the mean width would be 6.2%. The fitted force constants give no imaginary phonon.", "The solution itself came to 1.07 W/(m K), as a mean over directions. That and the figures below may be far off, and count as no values. In our tests, crystals that were too anharmonic mostly came out at 0.4 to 0.9 times their measured conductivities, but CuI at 4 times. The force constants were fitted to the forces in 100 randomly displaced supercells, with Born charges found by perturbation theory in our DFT code with r²SCAN.", "By direction, the solution came to 1.01 W/(m K) along a, 0.94 along b and 1.18 along c, and its principal values are 0.94, 0.97 and 1.31. The lowest lies along b.", "The heat capacity is 2.21 MJ/(m³ K). In displacements as large as classical thermal motion's, the cubic forces are 20% of the harmonic ones. The strongest bonds set that figure, which says little of a loosely held atom. Over all the modes, most of which carry little heat, the phonons' widths are on average 10.3% of their frequencies, and would be 6.2% without four-phonon scattering. Four-phonon collisions make 32% of the scattering of those that carry the heat.", "Half of the heat is carried by phonons below 44 cm⁻¹, and nine tenths below 314, in a spectrum that reaches 1008 and whose widest gap runs from 407 to 787. Half is carried by free paths of over 4.2 nm, in modes that hold 1.2% of the heat capacity. Half is carried by phonons that are faster than 2.3 km/s, and half by those that live longer than 1.7 ps. These medians follow whichever modes still carry the heat, so more scattering can raise them.", "By frequency, in steps of 100 cm⁻¹ from zero, the shares of the heat are 76, 8, 5, 3, 0, 0, 0, 0 and 4%, with 3% above 900. By branch, counted from the lowest at each wavevector, the first 6 carry 22, 33, 14, 2, 3 and 1%, and the other 36 together 26%.", "These are the 8 modes with the largest shares of the heat on this mesh of 630 wavevectors, each with its number of equivalent wavevectors, its frequency, speed and lifetime, and their joint share: branch 2 at q = (1/5, 0, 0), ×2, 15 cm⁻¹, 2.3 km/s, 25 ps, 2.2%; branch 2 at q = (0, 0, 1/9), ×2, 14 cm⁻¹, 2.6 km/s, 23 ps, 2.1%; branch 3 at q = (1/5, 0, 0), ×2, 35 cm⁻¹, 4.9 km/s, 4.3 ps, 1.7%; branch 2 at q = (0, 1/7, 0), ×2, 11 cm⁻¹, 1.6 km/s, 38 ps, 1.6%; branch 3 at q = (0, 1/7, 0), ×2, 33 cm⁻¹, 4.6 km/s, 4.4 ps, 1.6%; branch 2 at q = (0, 1/7, 1/9), ×4, 25 cm⁻¹, 3.4 km/s, 5.2 ps, 1.6%; branch 2 at q = (1/5, 1/7, 0), ×4, 30 cm⁻¹, 3.0 km/s, 6.1 ps, 1.5%; branch 3 at q = (0, 1/7, 1/9), ×4, 36 cm⁻¹, 4.2 km/s, 3.0 ps, 1.5%. The modes nearest Γ also stand for the longer waves that the mesh misses, so their shares, and those of the lowest frequencies, depend on the mesh. The four-phonon rates are sampled at random, so the lifetime and share of a mode that is scattered mostly that way can be far off.", "It would be 35% higher without four-phonon scattering, the same with one isotope of each element, and 1% lower by relaxation times, which treat every collision as resisting the flow. Tunnelling between modes gives 41% of it, or 0.44 W/(m K), which is left out of the shares of the heat above. Our own correction for the longest sound waves, which phono3py's mesh samples poorly, gives 6% of the conductivity. In grains of 100 nm, whose walls scatter every phonon, it is 1.01 W/(m K), or 94% as much. That includes 0.44 W/(m K) of tunnelling, which was calculated again with the walls' scattering added to the modes' widths. Of the heat in those grains, tunnelling aside, half is carried below 47 cm⁻¹ and nine tenths below 326, and the lowest three branches carry 65%. With tunnelling, the conductivity within such a grain is 0.95 W/(m K) along a, 0.88 along b and 1.13 along c. Tunnelling isn't calculated again for the mean values without four-phonon scattering and with one isotope of each element, but is held at 0.44 W/(m K).", "By the fitted force constants, the lowest optical mode at Γ is 50 cm⁻¹, moving the atoms mostly along b, with 77% of its kinetic energy on Cl and 11% on Dy; and the lowest mode of the waves that double the cell, at the zone-boundary point q = (1, 0, 0), is 29 cm⁻¹, moving the atoms mostly along b, with 50% of its kinetic energy on W, 32% on Dy and 17% on O. Under 40 cm⁻¹ the fit can be off by tens of cm⁻¹, and can hide a weak instability. A mode can be low because its atoms are heavy, so these shares needn't show which atom is held most loosely.", "At 600 K its phonons are strongly damped. Heat then also shifts their frequencies, which is left out, and can change the value by a third or more. The 4f levels of Dy, which scatter phonons and hold heat in a real crystal, are left out.", "A separate calculation of its harmonic spectrum, by frozen waves, found no imaginary mode at its own wavevectors."]}, "run_times": {"this_property": ["Drawing of randomly displaced supercells: 2 s on 4 vCPUs (Intel Xeon).", "Our DFT code, r²SCAN single point, 56 runs: from 8 s (70 atoms, 4 k-points) to 20 s (70 atoms, 9 k-points) on 16 vCPUs (AMD EPYC), summing to 12 min.", "Our DFT code, r²SCAN single point, 48 runs: from 14 s (56 atoms, 2 k-points) to 29 s (42 atoms, 2×2×2 k-mesh) on 4 vCPUs (AMD EPYC), summing to 19 min.", "Our DFT code, r²SCAN DFPT permittivity and Born charges with their ground state (14 atoms, 48 k-points): 87 s on 16 vCPUs (AMD EPYC).", "phono3py and FourPhonon, phonon Boltzmann transport with three-phonon scattering and randomly sampled four-phonon processes, after a fit of force constants to given forces (14 atoms, 630 three-phonon q-points): 8.7 min on 16 vCPUs (AMD EPYC).", "Together these used 7.0 vCPU-hours."]}}